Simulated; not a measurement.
{"formula": "Mg30FeVO32", "space_group": "P4/mmm", "property": "relaxed structure and formation energy", "method": {"name": "r²SCAN+U (U = 2.5 eV on Fe and 1 eV on V)", "program": "dft", "known_error": "On oxides and halides with a U in our tests, it missed measured formation enthalpies by 0.03 eV per atom and volumes by 1% on average. Its competing phases and elements may have used any of our builds. Put on one zero, their energies agreed within 0.13 meV per atom in nine of ten, but about one magnetic run in fifty ended in another state."}, "notes": ["A learned potential took the relaxation's first steps, and DFT finished it. No distortion of lower symmetry was looked for, except any that an order of spins or orbitals brings, so the crystal may be unstable against one.", "The hull is built from a list of measured and predicted phases of these elements, in the same method. Most of those were relaxed by a learned potential and then loosely by DFT, which in a few left the potential's cell as it was.", "The energies of the metals with a U, and of O₂, F₂ and Cl₂, each have a shift that is fitted to measured formation enthalpies.", "A label such as Mg1 counts that element's sites, in the structure's order.", "The formation energy is relative to hcp Mg, Fe's fitted energy, V's fitted energy and O₂'s fitted energy.", "Our list of phases has no other structure of this formula, so none was compared.", "The relaxed crystal is itself among the listed phases, one from the Materials Project.", "In our tests on oxides, the gap in r²SCAN with a U missed measured ones by 0.5 eV on average, and was about as often too wide as too narrow.", "r²SCAN+U can choose the wrong magnetic order, or give one to a crystal that really has none."], "caution": "Some of these results are doubtful; see the notes after them.", "structure": {"cell": {"a": 8.437, "c": 8.413}, "sites": [["Mg", "1a", 0, 0, 0], ["Mg", "1c", 0.5, 0.5, 0], ["Mg", "2e", 0, 0.5, 0.5], ["Mg", "2f", 0, 0.5, 0], ["Mg", "4j", 0.25, 0.25, 0], ["Mg", "4k", 0.2493, 0.2493, 0.5], ["Mg", "8s", 0.2513, 0, 0.2501], ["Mg", "8t", 0.2497, 0.5, 0.2498], ["Fe", "1b", 0, 0, 0.5], ["V", "1d", 0.5, 0.5, 0.5], ["O", "2g", 0, 0, 0.2497], ["O", "2h", 0.5, 0.5, 0.2452], ["O", "4i", 0, 0.5, 0.2485], ["O", "4l", 0.2494, 0, 0], ["O", "4m", 0.2562, 0, 0.5], ["O", "4n", 0.2496, 0.5, 0], ["O", "4o", 0.2462, 0.5, 0.5], ["O", "8r", 0.2498, 0.2498, 0.2502]], "relaxed_in": "r²SCAN+U (U = 2.5 eV on Fe and 1 eV on V)", "before_relaxation": {"source": "a calculated one from the Materials Project", "space_group": "P4/mmm", "cell": {"a": 8.543, "c": 8.533}, "sites": [["Mg", "1a", 0, 0, 0], ["Mg", "1c", 0.5, 0.5, 0], ["Mg", "2e", 0, 0.5, 0.5], ["Mg", "2f", 0, 0.5, 0], ["Mg", "4j", 0.25, 0.25, 0], ["Mg", "4k", 0.2488, 0.2488, 0.5], ["Mg", "8s", 0.25, 0, 0.2505], ["Mg", "8t", 0.2494, 0.5, 0.2496], ["Fe", "1b", 0, 0, 0.5], ["V", "1d", 0.5, 0.5, 0.5], ["O", "2g", 0, 0, 0.2485], ["O", "2h", 0.5, 0.5, 0.2449], ["O", "4i", 0, 0.5, 0.2495], ["O", "4l", 0.2496, 0, 0], ["O", "4m", 0.2527, 0, 0.5], ["O", "4n", 0.2495, 0.5, 0], ["O", "4o", 0.245, 0.5, 0.5], ["O", "8r", 0.25, 0.25, 0.2502]]}}, "values": {"formation_energy_eV_per_atom": -2.964, "energy_above_hull_meV_per_atom": 15, "band_gap_eV": 2.35, "density_g_per_cm3": 3.74, "volume_Å3_per_atom": 9.36, "magnetic_order": "ferromagnetic", "kind_of_order_is_decided_in_this_method": false, "net_moment_μB_per_formula_unit": 7.0, "dimensions_of_bonding": 3, "is_polar": false, "nearest_neighbours_Å": {"Mg–O": 2.06, "Fe–O": 2.11, "V–O": 2.14}, "neighbours": {"Mg1, Mg2, Mg3, Mg4, Mg5, Mg6, Mg7 and Mg8": "6 O at 2.06 to 2.12 Å [MgO₆ octahedron]", "Fe": "6 O (2 at 2.11 and 4 at 2.16 Å) [FeO₆ octahedron]", "V": "6 O at 2.14 Å [VO₆ octahedron]", "O1 and O5": "5 Mg at 2.06 to 2.12 Å and 1 Fe at 2.11 to 2.16 Å", "O2 and O7": "5 Mg at 2.06 to 2.12 Å and 1 V at 2.14 Å", "O3, O4, O6 and O8": "6 Mg at 2.09 to 2.12 Å"}, "shortest_distances_of_other_pairs_Å": {"Mg–Mg": 2.97, "Mg–Fe": 2.97, "Mg–V": 2.98}, "lowest_mixture_of_other_formulas": [{"formula": "MgO", "space_group": "Fm-3m", "share_of_atoms": 0.938, "formation_energy_eV_per_atom": -3.047, "structure_is_from": "the Materials Project"}, {"formula": "FeV2O4", "space_group": "Fddd", "share_of_atoms": 0.055, "formation_energy_eV_per_atom": -2.248}, {"formula": "Fe", "share_of_atoms": 0.008}], "energy_above_that_mixture_meV_per_atom": 15}, "notes_on_the_results": {"notes": ["The lowest orders that were compared lie within 1 meV per magnetic atom of each other, so in this method the crystal would order only below about 10 K, if at all, unless other pairs of spins couple more strongly.", "Through its 6 O, each Mg shares edges with 10 to 12 Mg, 0 to 1 Fe and 0 to 1 V, and corners with 2 to 6 Mg (Mg–O–Mg 177 to 180°), 0 to 2 Fe and 0 to 2 V. Through its 6 O, Fe shares edges with 12 Mg, and corners with 6 Mg. Through its 6 O, V shares edges with 12 Mg, and corners with 6 Mg.", "The lowest calculated mixture of competing phases rests on the fitted energy of Fe, with which that metal's compounds are usually off by 0.1 eV for each of its atoms, and seldom by over 0.3. Alloys and other metal-rich compounds of Fe are left out in r²SCAN+U, and one of them might lower the mixture.", "The magnetic order is undecided, since the lowest states are too close to rank with confidence.", "Occupations of the d shells' natural orbitals, out of 1 for each spin, with U = 2.5 eV on Fe and 1 eV on V: Fe, majority 1.00 × 5 and minority 0.99, 0.14, 0.10, 0.04 × 2; V, majority 0.99 × 3, 0.16 × 2 and minority 0.14, 0.13, 0.05 × 3.", "The electrons with a U may settle in several states, and this is the lowest that a search found in this cell.", "Whether the band gap is direct is left open, since the calculated cell is nearly 32 copies of a smaller one, whose bands it folds together."]}, "run_times": {"relaxation_and_ground_state": ["The learned potential PET-OMat, first guess at the structure, which DFT may not use (64 atoms): 11 s on 4 vCPUs (Intel Xeon).", "r²SCAN+U single point, 8 runs (spin-polarised): from 17 s (64 atoms, 3×3×3 k-mesh, light settings) to 77 s (64 atoms, 16 k-points, light settings) on 4 vCPUs, summing to 6.8 min.", "r²SCAN+U single point, 5 runs (spin-polarised): from 14 s (128 atoms, 8 k-points, light settings) to 74 s (128 atoms, 75 k-points) on 16 vCPUs, summing to 3.1 min.", "r²SCAN+U single point, 2 runs (spin-polarised): 4 s (128 atoms, 8 k-points, light settings) and 5 s (64 atoms, 150 k-points) on one H100 GPU.", "r²SCAN+U search for the lowest filling of the orbitals (64 atoms, 4 k-points, spin-polarised, light settings): 2.8 min on 16 vCPUs (AMD EPYC).", "r²SCAN+U search for the lowest filling of the orbitals (64 atoms, 4 k-points, spin-polarised, light settings): 58 s on 4 vCPUs (Intel Xeon 6975P-C).", "r²SCAN+U relaxation (64 atoms, 3×3×3 k-mesh, spin-polarised, 5 steps): 6 s on one H100 GPU.", "r²SCAN+U single point (64 atoms, 3×3×3 k-mesh, light settings): 1.8 min on 4 vCPUs (Intel Xeon Platinum 8175M).", "r²SCAN+U single point with band energies, 2 runs (64 atoms, 150 k-points, spin-polarised): 6 s (bands at 52 k-points) and 6 s (bands at 47 k-points) on one H100 GPU.", "Together these used 2.2 vCPU-hours and 27 s of an H100."]}}